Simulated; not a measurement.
{"formula": "V5W2Al", "space_group": "I4/mmm", "property": "orbital make-up of the electronic states", "method": {"name": "r²SCAN, with Löwdin's projections of the states", "program": "our DFT code", "known_error": "In our tests on 61 crystals, our DFT code and VASP agreed within 0.05 eV on a centre and 1 point on a share nine times in ten, but another choice of orbitals often changes a share by 10 to 60% of itself, and typically moves a centre by 0.1 eV, or by 0.3 for an early metal's d and 0.7 for a metal's p."}, "notes": ["Our DFT code projects the states on free atoms' orbitals, made orthogonal by Löwdin's method, and our own script averages over energy, so counts and shares are approximate.", "A shell's centre is the mean energy of the middle 80% of its filled states, over all its element's atoms, and its marks are the means around their 10% and 90% points. Its count includes its share of the bonds, so a formally empty shell has one too.", "Energies are from the Fermi level, and states are counted down to −17 eV. A shell may have gaps between its marks, so its centre is a mean and needn't be a level. Weight in a distant band can pull a mark far out, and the centre too.", "Densities of states are of both spins, and are converged to about 5%, except beside narrow peaks and in dips. Those at the Fermi level are averaged over about 0.1 eV, so beside a steep edge they take in its tail.", "The rest of the states lies in shells that aren't named, such as most elements' outer s, or in no orbital, as between the atoms. Most metals' empty p shells aren't projected on, so their neighbours' counts and shares take in part of that weight.", "These states are calculated without spin–orbit coupling, which would split W 5d."], "structure": {"cell": {"a": 6.07, "c": 6.108}, "sites": [["V", "2a", 0, 0, 0], ["V", "8f", 0.25, 0.25, 0.25], ["W", "4c", 0, 0.5, 0], ["Al", "2b", 0, 0, 0.5]], "relaxed_in": "r²SCAN", "starting_structure": "a calculated one from the Alexandria database"}, "values": {"filled_shells": {"V 3d": {"electrons_per_atom": 3.9, "centre_eV": -1.49, "lower_mark_eV": -3.5, "upper_mark_eV": -0.3}, "W 5d": {"electrons_per_atom": 5.1, "centre_eV": -2.22, "lower_mark_eV": -3.9, "upper_mark_eV": -0.7}, "Al 3p": {"electrons_per_atom": 2.7, "centre_eV": -2.76, "lower_mark_eV": -5.1, "upper_mark_eV": -0.7}}, "states_at_the_fermi_level_per_eV_per_atom": 0.68, "mean_states_per_eV_per_atom_in_ranges_from_the_fermi_level": {"−1.5 to 0 eV": 1.34, "−0.3 to 0 eV": 0.91, "0 to 0.3 eV": 0.52, "0 to 1.5 eV": 0.73}, "shares_at_the_fermi_level_percent": {"V 3d": 71, "W 5d": 14, "Al 3p": 1, "the rest": 14}, "states_at_the_fermi_level_per_eV_per_atom_of_its_element": {"V 3d": 0.78, "W 5d": 0.38, "Al 3p": 0.054}}, "ground_state": {"method": "r²SCAN", "program": "our DFT code", "energy_above_hull_meV_per_atom": 42, "magnetic_order": "none"}, "notes_on_the_results": {"notes": ["Within 1.5 eV of the Fermi level the density of states, per eV and atom and averaged over about 0.1 eV, is highest (2.00) at −0.60 eV. It stays above half of that from −1.98 to −0.23 eV, which reaches beyond those 1.5 eV. Within 1.5 eV of the Fermi level it is lowest (0.43) at +0.30 eV."]}, "run_times": {"this_property": ["Our DFT code, r²SCAN single point with density of states (8 atoms, 8×8×8 k-mesh, 15×15×15 k-mesh for the density of states): 13 s on 16 vCPUs (AMD EPYC)."]}}